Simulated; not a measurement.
{"formula": "SrZnGe2", "space_group": "Cmcm", "property": "optical response and colour of a metal", "method": {"name": "r²SCAN", "program": "dft", "known_error": "In our tests on 21 metals, its reflectance near 633 nm missed the measured one by 4 percentage points in the median, but by 19 to 28 in copper, TiN and AuAl₂, and in an earlier test by 38 in VN."}, "notes": ["The spectrum is that of independent particles, without local fields or spin–orbit coupling. The free electrons' damping isn't calculated, but taken as 0.1 eV. The transitions between bands are smeared by 0.1 eV, and their lifetimes, which would smooth peaks and dips, are left out.", "A reflectance is a flat surface's at normal incidence, and the colour is that of its mirror reflection in daylight. They and ε are means over polarisations. The film is free-standing and has that mean ε, and the sunlight is AM1.5G. The sphere is far smaller than the wavelength, and a value for a range is a mean over photon energy. The dip is the lowest clear local minimum from 390 to 750 nm, and its place is only rough.", "The lowest plasmon is taken as the first energy at which ε₁ rises through zero with an ε₂ under 2, or under 5 if that zero is sharp. The strongest peak of energy loss can lie far higher. Over 8 eV ε₁ often grazes zero, so the plasmon can be many eV wide, and another zero could have counted. Its energy hasn't been tested against measurement."], "values": {"unscreened_plasma_energy_of_free_electrons_eV": 4.62, "least_unscreened_plasma_energy_over_polarisations_eV": 2.29, "polarisation_of_plasmon_and_onset": "along c", "lowest_plasmon_eV": 13.44, "interband_onset_eV": null, "reflectance_percent": {"450 nm": 43, "550 nm": 49, "633 nm": 53, "650 nm": 54}, "permittivity_at_633_nm": {"ε1": 0.51, "ε2": 12}, "dip_in_reflectance": {"wavelength_nm": 440, "reflectance_percent": 43}, "interband_ε2": {"0.5 eV": 39, "0.75 eV": 39, "1 eV": 26, "1.25 eV": 17, "1.5 eV": 12, "2 eV": 11, "3 eV": 14, "5 eV": 7.7}, "colour_CIELAB": {"L*": 75, "a*": 1, "b*": 6, "C*": 7}, "sunlight_absorbed_by_an_opaque_piece_percent": 42, "daylight_through_a_10_nm_film_percent": 35, "width_of_hyperbolic_range_eV": 0.33, "absorption_of_a_small_sphere_in_water_um2_per_um3": {"400 to 700 nm": 19, "700 to 1350 nm": 5.0}, "mean_interband_ε2_from_800_to_2500_nm": 26}, "structure": {"cell": {"a": 4.663, "b": 17.783, "c": 4.262}, "sites": [["Sr", "4c", 0, 0.1034, 0.25], ["Zn", "4c", 0, 0.3241, 0.25], ["Ge", "4c", 0, 0.4623, 0.25], ["Ge", "4c", 0, 0.7524, 0.25]], "relaxed_in": "r²SCAN", "starting_structure": "a calculated one from the Alexandria database"}, "ground_state": {"method": "r²SCAN", "program": "dft", "energy_above_hull_meV_per_atom": 20, "magnetic_order": "none"}, "notes_on_the_results": {"notes": ["The free electrons' plasma energy is 4.62 eV (5.3 along a, 2.3 along b and 5.5 along c). The plasmon is given for light polarised along c, where the crystal conducts best. That polarisation's ε₁ first rises through zero at 2.42 eV, but with an ε₂ of 12 that is too damped to count as a plasmon. The lowest zero that is sharp, or has little loss, is the plasmon at 13.44 eV.", "Up to 8 eV, the mean ε₂ of the transitions between bands has a local peak of 15 at 3.6 eV. For light polarised along c, the ε₂ of the transitions between bands is already over 1 at 0.3 eV, the lowest energy that is looked at, so no onset is given. A clear window, in which it stays under 1 just above the plasmon, is looked for only where the plasmon lies under 5 eV.", "At 633 nm, by axis, ε is −7.1 + 7.7i along a, 12 + 14i along b and −3.2 + 13i along c. Depending on the polarisation, it reflects 63% along a, 43% along b and 52% along c, a contrast of 20 points.", "The absorption of a small sphere of it in water has no strong, clear peak between 0.5 and 5 eV, but rises to 69 μm² per μm³ by 5 eV. The sphere's plasmon needs ε₁ near −3.5 and a small ε₂.", "From 1.30 eV to 1.63 eV the crystal is hyperbolic: ε₁ is negative for one polarisation and positive for another, and in both larger in size than ε₂. The loss matters least at 1.51 eV, where ε is −18 + 13i along a, 16 + 11i along b and −11 + 15i along c. Its lower end is set by the positive ε₁, and just beyond it ε is 11 + 11i along b. Its upper end is set by the positive ε₁, and just beyond it ε is 16 + 16i along b."]}, "run_times": {"this_property": ["r²SCAN single point with independent-particle optics (8 atoms, 360 k-points, 180-point k-mesh for the optics, 113 bands, k·p interpolation between the k-points): 1.8 min on 4 vCPUs (AMD EPYC)."]}}